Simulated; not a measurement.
{"formula": "VRh6Pt", "space_group": "P4/mmm", "property": "plasma frequency and Fermi velocity", "method": {"name": "r²SCAN", "program": "The DFT code and BoltzTraP2 26.3.1", "known_error": "In our tests on 28 metals, its plasma frequencies missed the measured ones by 13% in the median and were mostly too high, most of all in the magnets Fe and FeSn, at 1.7 and 2.6 times the measured."}, "notes": ["BoltzTraP2 interpolated the bands from 2907 irreducible k-points. The sums over the Fermi surface are at 300 K, without spin–orbit coupling. The plasma frequency is Drude's, unscreened. All electrons are taken to have one mean free path λ, which isn't calculated. Correlations that make electrons heavier are left out."], "values": {"plasma_frequency_eV": 5.94, "rms_fermi_velocity_1e5_m_per_s": 4.2, "resistivity_times_mean_free_path_1e-16_ohm_m2": 6.48, "lowest_plasma_frequency_eV": 5.78, "highest_plasma_frequency_eV": 6.02, "resistivity_times_mean_free_path_along_best_axis_1e-16_ohm_m2": 6.32, "resistivity_times_mean_free_path_along_worst_axis_1e-16_ohm_m2": 6.56}, "structure": {"cell": {"a": 5.4, "c": 3.783}, "sites": [["V", "1a", 0, 0, 0], ["Rh", "2f", 0, 0.5, 0], ["Rh", "4k", 0.2437, 0.2437, 0.5], ["Pt", "1c", 0.5, 0.5, 0]], "relaxed_in": "r²SCAN", "starting_structure": "a calculated one from the Alexandria database"}, "ground_state": {"method": "r²SCAN", "program": "dft", "energy_above_hull_meV_per_atom": 41, "magnetic_order": "none"}, "notes_on_the_results": {"notes": ["The plasma frequency is 6.02 eV in the ab plane and 5.78 along c, with a root mean square of 5.94. On their own k-mesh, these sums have 1.06 states per eV and atom at the Fermi level.", "The resistivity times λ is 6.56 × 10⁻¹⁶ Ω m² in the ab plane and 6.32 along c, with a harmonic mean of 6.48."]}, "run_times": {"this_property": ["r²SCAN single point with band energies, 2 runs (8 atoms, 384 k-points): 16 s (bands at 80 k-points) and 18 s (bands at 184 k-points) on 4 vCPUs (AMD EPYC).", "r²SCAN single point with band energies, 9 runs (8 atoms, 384 k-points): from 9 s (bands at 441 k-points) to 18 s (bands at 1,125 k-points) on 16 vCPUs (AMD EPYC), summing to 1.9 min.", "BoltzTraP2, band interpolation and Boltzmann transport, 5 runs (8 atoms, 10 bands): from 7 s (80 irreducible k-points) to 70 s (2,907 irreducible k-points) on 4 vCPUs (AMD EPYC), summing to 1.8 min.", "Together these used 40 vCPU-minutes."]}}